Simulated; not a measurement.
{"formula": "C10H12IN3O6S", "space_group": "P2_1/m", "property": "orbital make-up of the electronic states", "method": {"name": "r²SCAN+rVV10, with Löwdin's projections of the states", "program": "our DFT code", "known_error": "In our tests on 61 crystals, our DFT code and VASP agreed within 0.05 eV on a centre and 1 point on a share nine times in ten, but another choice of orbitals often changes a share by 10 to 60% of itself, and typically moves a centre by 0.1 eV, or by 0.3 for an early metal's d and 0.7 for a metal's p."}, "notes": ["Our DFT code projects the states on free atoms' orbitals, made orthogonal by Löwdin's method, and our own script averages over energy, so counts and shares are approximate.", "A shell's centre is the mean energy of the middle 80% of its filled states, over all its element's atoms, and its marks are the means around their 10% and 90% points. Its count includes its share of the bonds, so a formally empty shell has one too.", "Energies are from the valence-band top, and states are counted down to −12 eV. A shell may have gaps between its marks, so its centre is a mean and needn't be a level. Weight in a distant band can pull a mark far out, and the centre too.", "The shares of the highest filled and the lowest empty state are means over any states that are degenerate with them. Those within 0.3 eV can differ, since a flatter band nearby can outweigh that state.", "The rest of the states lies in shells that aren't named, such as most elements' outer s, or in no orbital, as between the atoms.", "These states are calculated without spin–orbit coupling, which would split I 5p.", "The remaining notes are on the crystal's structure and ground state.", "In a crystal of molecules, the gap in r²SCAN+rVV10 was typically 35 to 45% narrower than by G₀W₀ in our tests."], "caution": "Some of these results are doubtful; see the notes after them.", "values": {"filled_shells": {"C 2p": {"electrons_per_atom": 2.5, "centre_eV": -5.4, "lower_mark_eV": -9.6, "upper_mark_eV": -1.6}, "H 1s": {"electrons_per_atom": 0.5, "centre_eV": -7.05, "lower_mark_eV": -10.1, "upper_mark_eV": -4.2}, "O 2p": {"electrons_per_atom": 4.8, "centre_eV": -3.45, "lower_mark_eV": -7.8, "upper_mark_eV": -1.0}, "N 2p": {"electrons_per_atom": 3.9, "centre_eV": -5.43, "lower_mark_eV": -9.7, "upper_mark_eV": -0.5}, "S 3p": {"electrons_per_atom": 1.5, "centre_eV": -6.86, "lower_mark_eV": -11.0, "upper_mark_eV": -4.6}, "I 5p": {"electrons_per_atom": 4.9, "centre_eV": -1.79, "lower_mark_eV": -4.6, "upper_mark_eV": -0.6}}, "shares_within_0.3_eV_of_the_valence_band_top_percent": {"C 2p": 46, "O 2p": 21, "I 5p": 17, "N 2p": 14, "the rest": 1}, "shares_within_0.3_eV_of_the_conduction_band_bottom_percent": {"C 2p": 75, "N 2p": 17, "O 2p": 3, "I 5p": 1, "the rest": 3}, "shares_of_the_highest_filled_state_percent": {"C 2p": 54, "O 2p": 21, "I 5p": 15, "N 2p": 9, "the rest": 1}, "shares_of_the_lowest_empty_state_percent": {"C 2p": 77, "N 2p": 17, "O 2p": 2, "the rest": 3}}, "structure": {"cell": {"a": 9.737, "b": 7.145, "c": 9.957, "beta": 108.21}, "sites": [["C", "2e", 0.0106, 0.25, 0.1163], ["C", "2e", 0.3061, 0.25, 0.871], ["C", "2e", 0.3132, 0.25, 0.7356], ["C", "2e", 0.4323, 0.25, 0.9886], ["C", "2e", 0.4496, 0.25, 0.7125], ["C", "2e", 0.4693, 0.25, 0.5781], ["C", "2e", 0.5693, 0.25, 0.9738], ["C", "2e", 0.575, 0.25, 0.8322], ["C", "2e", 0.6058, 0.25, 0.5653], ["C", "2e", 0.7253, 0.25, 0.6868], ["H", "2e", 0.2013, 0.25, 0.8877], ["H", "2e", 0.3743, 0.25, 0.4854], ["H", "2e", 0.6243, 0.25, 0.4637], ["H", "2e", 0.7077, 0.25, 0.1763], ["H", "2e", 0.802, 0.25, 0.9003], ["H", "2e", 0.8354, 0.25, 0.6834], ["H", "4f", 0.0109, 0.5317, 0.13], ["H", "4f", 0.0461, 0.0834, 0.2931], ["H", "4f", 0.1778, 0.6389, 0.6012], ["O", "2e", 0.0346, 0.25, 0.6531], ["O", "2e", 0.6969, 0.25, 0.0718], ["O", "2e", 0.7896, 0.25, 0.3402], ["O", "2e", 0.9808, 0.25, 0.9823], ["O", "4f", 0.1573, 0.0811, 0.5091], ["N", "2e", 0.7073, 0.25, 0.8133], ["N", "4f", 0.0271, 0.0885, 0.1873], ["S", "2e", 0.1505, 0.25, 0.5907], ["I", "2e", 0.4032, 0.25, 0.1872]], "relaxed_in": "r²SCAN+rVV10", "starting_structure": "a measured one from the Crystallography Open Database"}, "ground_state": {"method": "r²SCAN+rVV10", "program": "our DFT code", "energy_above_hull_meV_per_atom": 180, "magnetic_order": "none"}, "notes_on_the_results": {"notes": ["What a shell has below the lowest energy that is counted, as in the 2s bands of N, O and F, is left out, so its count can be short. That limit may run through a band here, so the marks and centres of H 1s and S 3p may depend on it."]}, "run_times": {"this_property": ["Our DFT code, r²SCAN+rVV10 single point with density of states (66 atoms, 36 k-points, 288-point k-mesh for the density of states): 3.5 min on 16 vCPUs (Intel Xeon)."]}}